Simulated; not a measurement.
{"formula": "Ca2Ga2Al", "space_group": "C2/m", "property": "orbital make-up of the electronic states", "method": {"name": "r²SCAN, with Löwdin's projections of the states", "program": "our DFT code", "known_error": "In our tests on 61 crystals, our DFT code and VASP agreed within 0.05 eV on a centre and 1 point on a share nine times in ten, but another choice of orbitals often changes a share by 10 to 60% of itself, and typically moves a centre by 0.1 eV, or by 0.3 for an early metal's d and 0.7 for a metal's p."}, "notes": ["Our DFT code projects the states on free atoms' orbitals, made orthogonal by Löwdin's method, and our own script averages over energy, so counts and shares are approximate.", "A shell's centre is the mean energy of the middle 80% of its filled states, over all its element's atoms, and its marks are the means around their 10% and 90% points. Its count includes its share of the bonds, so a formally empty shell has one too.", "Energies are from the Fermi level, and states are counted down to −17 eV. A shell may have gaps between its marks, so its centre is a mean and needn't be a level. Weight in a distant band can pull a mark far out, and the centre too.", "Densities of states are of both spins, and are converged to about 5%, except beside narrow peaks and in dips. Those at the Fermi level are averaged over about 0.1 eV, so beside a steep edge they take in its tail.", "The rest of the states lies in shells that aren't named, such as most elements' outer s, or in no orbital, as between the atoms. Most metals' empty p shells aren't projected on, so their neighbours' counts and shares take in part of that weight.", "The empty d shell of Ca is projected on for the shares, and not for the counts.", "The d shell of Ca is wide enough to take in part of the neighbours' states, so its weight at the Fermi level can be too high."], "values": {"filled_shells": {"Ga 4s": {"electrons_per_atom": 1.3, "centre_eV": -6.15, "lower_mark_eV": -8.3, "upper_mark_eV": -2.4}, "Ga 4p": {"electrons_per_atom": 2.8, "centre_eV": -1.98, "lower_mark_eV": -5.5, "upper_mark_eV": -0.3}, "Al 3p": {"electrons_per_atom": 2.4, "centre_eV": -2.92, "lower_mark_eV": -7.2, "upper_mark_eV": -0.6}}, "states_at_the_fermi_level_per_eV_per_atom": 0.4, "mean_states_per_eV_per_atom_in_ranges_from_the_fermi_level": {"−1.5 to 0 eV": 0.53, "−0.3 to 0 eV": 0.5, "0 to 0.3 eV": 0.32, "0 to 1.5 eV": 0.46}, "shares_at_the_fermi_level_percent": {"Ga 4p": 50, "Ca 3d": 32, "Al 3p": 9, "Ga 4s": 3, "the rest": 6}, "states_at_the_fermi_level_per_eV_per_atom_of_its_element": {"Ca 3d": 0.32, "Ga 4s": 0.026, "Ga 4p": 0.51, "Al 3p": 0.18}}, "structure": {"cell": {"a": 11.083, "b": 4.414, "c": 10.876, "beta": 118.63}, "sites": [["Ca", "4i", 0.0009, 0, 0.3268], ["Ca", "4i", 0.1878, 0, 0.1057], ["Ga", "4i", 0.3631, 0, 0.4427], ["Ga", "4i", 0.4842, 0, 0.1135], ["Al", "4i", 0.281, 0, 0.6442]], "relaxed_in": "r²SCAN", "starting_structure": "a calculated one from the Alexandria database"}, "ground_state": {"method": "r²SCAN", "program": "our DFT code", "energy_above_hull_meV_per_atom": 4, "magnetic_order": "none"}, "notes_on_the_results": {"notes": ["Within 1.5 eV of the Fermi level the density of states, per eV and atom and averaged over about 0.1 eV, is highest (0.67) at +1.15 eV. Within 1.5 eV of the Fermi level it is lowest (0.20) at +0.40 eV."]}, "run_times": {"this_property": ["Our DFT code, r²SCAN single point with density of states, 2 runs (10 atoms, 9×9×9 k-mesh, 17×17×17 k-mesh for the density of states): 1.8 to 1.9 min each on 16 vCPUs (AMD EPYC).", "Of these, the runs added for the analysis of the shells (methods run: r²SCAN) used 31 vCPU-minutes.", "Of these, the runs added for the analysis of the Fermi level (methods run: r²SCAN) used 29 vCPU-minutes.", "A calculation may also rest on runs that weren't added for it."]}}